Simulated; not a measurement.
{"property": "hyperfine couplings of a paramagnetic defect, as ESR and ENDOR would see them", "host": "hexagonal La₂O₃", "formula": "La2O3", "defect": "a vacancy of O next to an interstitial H", "symbol": "v_O–H_i", "charge": -3, "spin_S": "1", "lies_on": "site 2 of O's 2 kinds (4 La at a mean 2.39 Å in the crystal)", "method": "Every coupling is calculated by DFT, and not measured, in the plane-wave PAW program VASP 6.6.1 (a patched build), with the tensors as in Szász, Hornos, Marsman and Gali (Phys. Rev. B 88, 075202). Each is under its method's name: the screened hybrid HSE06; DD-PBE0, an unscreened hybrid with a share of 1/ε∞ = 0.225 of exact exchange (with ε∞ from r²SCAN in our DFT code); the meta-GGA r²SCAN; or the GGA PBEsol. With less exact exchange a trapped carrier tends to spread further. The cell has 120 sites, on r²SCAN's lattice from our DFT code, with the Γ point alone, a cutoff of 400 eV and the PAW files H, La_GW and O. The starting structure and the spin came from an earlier search over sites, shapes and spins, in r²SCAN and HSE06 in our DFT code. HSE06 relaxed it at that spin, aiming at forces under 0.05 eV/Å. Each method was then made self-consistent at that one structure and spin, from HSE06's orbitals. The contact term includes VASP's perturbative term for the core's polarisation at O, which VASP finds with a GGA's potential in every method. It leaves out the frozen core's polarisation at La. No quadrupole coupling is given for La, as the field gradient there depends too much on the PAW file or on spin–orbit coupling. No zero-field splitting is given, since this method can't give one for spins on heavier atoms or on separate anions. The calculation is scalar-relativistic, with no spin–orbit coupling, and so has no g shift and no orbital term. It has no vibrations either. Nuclear spins, moments and abundances are from EasySpin's table, after Stone (IAEA INDC(NDS)-0658 and 0650).", "lab_check": "Couplings of a host's own d metal, or of a guest like it, with spin in its d shell are hardly checked, and may be as poor as those of other transition metals. For transition-metal guests' own nuclei, the method missed its check against 28 measured couplings: HSE06's median error in a coupling's size was 39%, with 8 within 30%. DD-PBE0's was 39%, r²SCAN's 51% and PBEsol's 48%. Even the 16 d³ and d⁵ ions of V to Fe, which have little orbital moment, were all too small in size in HSE06, by 30 to 57%. The 5 d⁷ and d⁸ ions of Co, Ni and Cu, whose orbital term is left out, were all too large, by 15 to 216%. For nuclei other than transition-metal guests' own, the method passed its check against 73 measured couplings of 45 centres: HSE06's median error in a coupling's size was 7%, with 65 within 30%. DD-PBE0's was 7%, r²SCAN's 10% and PBEsol's 19%. HSE06's median error in 16 measured quadrupole couplings' sizes was 8%, and 58 of 71 centres had the point group of their source's model. Signs weren't checked, and many of the measured values were read from abstracts or from others' tables. Another 8 measured centres have no finished calculation.", "known_error": "In tests in HSE06 on a few centres, the largest coupling of the atom with the most spin changed by up to 7% in a cell twice as large (5 centres, in SiC, AlN, Si₃N₄ and HfO₂), by up to 3% with a higher cutoff and finer grids (9 centres), and by under 1% when relaxed further (10). In the first two of those tests, weaker couplings changed by up to 11% and 6%. All of those were at the Γ point. For five more centres in smaller cells of InGaZnO₄, In₂O₃ and ZnO, three of them at a mean-value point, the higher cutoff and finer grids changed none by over 4%. In narrower gaps the spin reaches further, and the errors are larger: for Se⁺ in Si, in PBEsol, 512 sites on a mesh changed the nearest Si's coupling by about 20%, and a weaker one by over a factor of two. Each PAW file was tested on a few small radicals or free ions, against all-electron X2C in PySCF in the same functional, with the coupling's operator by our own code. Each isotope below has VASP's error in a for the worst test with s-like spin, and for the worst with pure p or d spin, whose a comes from polarisation alone, where there was such a test. Those errors are percentages of the all-electron HSE06 value, and a positive one lies on the side away from zero. With p or d spin, much of r²SCAN's and PBEsol's difference from HSE06 in a is this error in the core's treatment, so b and the atoms' spins compare the functionals more fairly. The field gradients weren't tested in that way. Quadrupole couplings of B, Zn, Ga, Ge and In may be somewhat off. Searching 61 defects again, with three times the random moves, found a lower state at 7 of their 183 stable charges (4%).", "definitions": "Couplings are for H = S·A·I, with the state's whole spin S, and include the sign of the isotope's magnetic moment. The isotropic part a is the contact term. The axial part b is half of the dipolar principal value of largest size, so an axial tensor has a + 2b along its axis and a − b across it. At g = 2, 28.0 MHz splits a line by 1 mT. Vzz is the electric field gradient's principal value of largest size, and η is |Vxx − Vyy|/|Vzz|. In the methods other than HSE06, b and Vzz are from the principal values whose axes lie nearest to HSE06's. An atom's spin is the net spin, in electrons, of all the space that is nearer to it than to any other atom, so a vacancy's is shared among its neighbours. The parts by angular momentum are those within its PAW sphere, which misses much of a diffuse orbital and can take in some of a neighbour's. Places are in Å from the defect's middle. They and the axes are in the Cartesian frame of the primitive cell below. A small v is a vacancy.", "notes": ["Another state, with S = 0, was relaxed too, and in HSE06 lies 0.18 eV above this one.", "Its relaxation ended with a force of 0.07 eV/Å.", "Spin lies in the d shell of La. Except in high-spin d⁵ and octahedral d³, the missing orbital term can change its couplings by up to a factor of three, or even their sign."], "structure_in_HSE06": {"in_words": "One H lies between the sites, with 4 La at 2.28 to 2.38 Å and 3 O at 2.67 to 2.68 Å. A 4-fold site of O is empty, 1.26 Å from the H.", "atoms_as_element_x_y_z_spin": ["H 0.00 0.00 0.63 0.04", "La 0.00 2.17 -0.07 0.22", "La -1.88 -1.09 -0.07 0.22", "La 1.89 -1.09 -0.07 0.22", "La 0.00 0.01 3.01 0.00", "La 0.00 0.00 -3.08 0.12", "O 2.15 1.24 1.61 0.02", "O -2.15 1.24 1.60 0.02", "O 0.00 -2.50 1.61 0.02", "O 0.00 2.36 -2.55 0.11", "O 2.04 -1.18 -2.56 0.11", "O -2.03 -1.18 -2.56 0.11", "O -1.96 -1.13 3.67 0.00", "O 1.96 -1.13 3.67 0.00", "O 0.00 2.28 3.67 0.00"]}, "spin_on_all_atoms_by_element": {"HSE06": {"H": 0.04, "La": 1.13, "O": 0.83}, "DD-PBE0": {"H": 0.04, "La": 1.13, "O": 0.83}, "r²SCAN": {"H": 0.03, "La": 1.16, "O": 0.81}, "PBEsol": {"H": 0.04, "La": 1.18, "O": 0.77}}, "isotopes": {"¹H": {"I": "1/2", "γ/2π_MHz/T": 42.577, "natural_abundance_percent": 99.9885, "tests_on_radicals": {"with s-like spin": {"all_electron_a_in_HSE06_MHz": 1440, "VASP's_error_percent": {"HSE06": 0, "r²SCAN": 1, "PBEsol": 0}}}}, "¹³⁹La": {"I": "7/2", "γ/2π_MHz/T": 6.061, "Q_barn": 0.2, "natural_abundance_percent": 99.91, "tests_on_radicals": {"with pure d spin": "none", "with s-like spin": {"all_electron_a_in_HSE06_MHz": 2920, "VASP's_error_percent": {"HSE06": -8, "r²SCAN": -11, "PBEsol": -17}}, "VASP's_error_in_b_in_HSE06_percent": -2}}, "¹⁷O": {"I": "5/2", "γ/2π_MHz/T": -5.774, "Q_barn": -0.0256, "natural_abundance_percent": 0.038, "tests_on_radicals": {"with s-like spin": {"all_electron_a_in_HSE06_MHz": -275, "VASP's_error_percent": {"HSE06": 3, "r²SCAN": 15, "PBEsol": 6}}, "with pure p spin": {"all_electron_a_in_HSE06_MHz": -58.8, "VASP's_error_percent": {"HSE06": 5, "r²SCAN": 69, "PBEsol": 19}}, "VASP's_error_in_b_in_HSE06_percent": 2}}}, "about_the_shells": "No symmetry was imposed on the runs. The approximate point group has those of the crystal's operations that keep the nearby atoms within 0.07 Å (0.2 Å in a flexible network, if its bonds match), and the main spins and their couplings within 15%, in HSE06 or on a mesh if one was run. Spins and tensors are averaged over it, since the supercell and its k-point often have less symmetry than the defect. Where they split like nuclei by more than that, the group found is too low. A shell is the nuclei of one element that lie about as far from the defect's middle and whose principal values match within about 5% of the largest, by symmetry or by chance. Its values are their mean, and its place, neighbours and axis are those of one of them. Only the defect's own atoms, those with the most spin and the most strongly coupled are given, and none that lies nearly as close to the defect's image in the next cell. The values are for one frozen structure, whose spin can be gathered on fewer atoms than ESR finds. A real centre that hops or tunnels between like distortions shows their average, and one on another of the host's sites may differ.", "approximate_point_group": "C3v", "shells": [{"nucleus": "¹H", "count": 1, "role": "the defect's own", "place_Å": "0.00 0.00 0.63", "from_the_nearest_atom_with_the_most_spin_Å": 2.28, "neighbours": "4 La at 2.28 to 2.38 Å", "spin_on_each_atom": {"HSE06": 0.043, "DD-PBE0": 0.042, "r²SCAN": 0.034, "PBEsol": 0.045}, "spin_in_its_sphere_in_HSE06": {"s": -0.001}, "isotropic_a_MHz": {"HSE06": -2.73, "DD-PBE0": -2.72, "r²SCAN": 0.29, "PBEsol": -3.03}, "axial_b_MHz": {"HSE06": -0.5, "DD-PBE0": -0.49, "r²SCAN": -0.66, "PBEsol": -0.23}, "principal_values_in_HSE06_MHz": [-3.74, -2.23, -2.23], "axis_of_b_in_HSE06": "0.00 0.00 1.00"}, {"nucleus": "¹³⁹La", "count": 1, "place_Å": "0.00 0.00 -3.08", "from_the_nearest_atom_with_the_most_spin_Å": 3.71, "neighbours": "6 O at 2.41 to 2.87 Å", "spin_on_each_atom": {"HSE06": 0.123, "DD-PBE0": 0.124, "r²SCAN": 0.112, "PBEsol": 0.156}, "spin_in_its_sphere_in_HSE06": {"s": -0.002, "p": 0.007, "d": 0.04, "f": 0.01}, "isotropic_a_MHz": {"HSE06": -88.2, "DD-PBE0": -87.2, "r²SCAN": -85.1, "PBEsol": -49.5}, "axial_b_MHz": {"HSE06": 1.88, "DD-PBE0": 1.65, "r²SCAN": 2.62, "PBEsol": 0.32}, "principal_values_in_HSE06_MHz": [-90.1, -90.1, -84.5], "axis_of_b_in_HSE06": "0.00 0.00 1.00"}, {"nucleus": "¹³⁹La", "count": 3, "role": "the one with the most spin in HSE06", "place_Å": "1.89 -1.09 -0.07", "neighbours": "1 H at 2.29 Å and 6 O at 2.39 to 3.01 Å", "spin_on_each_atom": {"HSE06": 0.218, "DD-PBE0": 0.215, "r²SCAN": 0.219, "PBEsol": 0.192}, "spin_in_its_sphere_in_HSE06": {"s": 0.003, "p": 0.011, "d": 0.078, "f": 0.01}, "isotropic_a_MHz": {"HSE06": 59.3, "DD-PBE0": 56.8, "r²SCAN": 79.0, "PBEsol": 44.2}, "axial_b_MHz": {"HSE06": -5.48, "DD-PBE0": -5.58, "r²SCAN": -4.88, "PBEsol": -5.13}, "principal_values_in_HSE06_MHz": [65.4, 64.1, 48.4], "axis_of_b_in_HSE06": "-0.43 0.25 0.86"}, {"nucleus": "¹³⁹La", "count": 1, "place_Å": "0.00 0.01 3.01", "from_the_nearest_atom_with_the_most_spin_Å": 3.76, "neighbours": "7 O at 2.36 to 2.87 Å and 1 H at 2.38 Å", "spin_on_each_atom": {"HSE06": 0.001, "DD-PBE0": 0.001, "r²SCAN": 0.0, "PBEsol": 0.003}, "isotropic_a_MHz": {"HSE06": -8.19, "DD-PBE0": -7.99, "r²SCAN": -9.36, "PBEsol": -5.34}, "axial_b_MHz": {"HSE06": -0.35, "DD-PBE0": -0.35, "r²SCAN": -0.3, "PBEsol": -0.18}, "principal_values_in_HSE06_MHz": [-8.89, -7.84, -7.84], "axis_of_b_in_HSE06": "0.00 0.00 1.00"}, {"nucleus": "¹⁷O", "count": 3, "place_Å": "2.04 -1.18 -2.56", "from_the_nearest_atom_with_the_most_spin_Å": 2.5, "neighbours": "4 La at 2.30 to 2.50 Å", "spin_on_each_atom": {"HSE06": 0.107, "DD-PBE0": 0.107, "r²SCAN": 0.104, "PBEsol": 0.094}, "spin_in_its_sphere_in_HSE06": {"s": 0.001, "p": 0.021}, "isotropic_a_MHz": {"HSE06": -1.7, "DD-PBE0": -1.62, "r²SCAN": -3.36, "PBEsol": -0.28}, "core's_part_of_a_in_HSE06_MHz": 1.91, "axial_b_MHz": {"HSE06": -1.45, "DD-PBE0": -1.46, "r²SCAN": -1.39, "PBEsol": -1.23}, "principal_values_in_HSE06_MHz": [-4.6, -1.54, 1.02], "quadrupole_coupling_eQVzz/h_MHz": {"HSE06": -1.39, "DD-PBE0": -1.4, "r²SCAN": -1.31, "PBEsol": -1.31}, "η_in_HSE06": 0.72}, {"nucleus": "¹³⁹La", "count": 6, "place_Å": "-3.96 -4.54 0.03", "from_the_nearest_atom_with_the_most_spin_Å": 4.02, "neighbours": "7 O at 2.34 to 2.76 Å", "spin_on_each_atom": {"HSE06": 0.003, "DD-PBE0": 0.003, "r²SCAN": 0.004, "PBEsol": 0.006}, "spin_in_its_sphere_in_HSE06": {"d": 0.002, "f": 0.001}, "isotropic_a_MHz": {"HSE06": 2.9, "DD-PBE0": 2.95, "r²SCAN": 3.51, "PBEsol": 2.48}, "axial_b_MHz": {"HSE06": 0.12, "DD-PBE0": 0.12, "r²SCAN": 0.13, "PBEsol": 0.12}, "principal_values_in_HSE06_MHz": [3.15, 2.88, 2.67]}, {"nucleus": "¹⁷O", "count": 6, "place_Å": "2.02 -3.41 -0.62", "from_the_nearest_atom_with_the_most_spin_Å": 2.39, "neighbours": "4 La at 2.34 to 2.43 Å", "spin_on_each_atom": {"HSE06": 0.046, "DD-PBE0": 0.046, "r²SCAN": 0.045, "PBEsol": 0.04}, "spin_in_its_sphere_in_HSE06": {"p": 0.006}, "isotropic_a_MHz": {"HSE06": -1.28, "DD-PBE0": -1.26, "r²SCAN": -2.04, "PBEsol": -0.66}, "core's_part_of_a_in_HSE06_MHz": 0.55, "axial_b_MHz": {"HSE06": -0.89, "DD-PBE0": -0.9, "r²SCAN": -0.97, "PBEsol": -0.7}, "principal_values_in_HSE06_MHz": [-3.06, -0.63, -0.16], "axis_of_b_in_HSE06": "0.79 -0.29 0.54", "quadrupole_coupling_eQVzz/h_MHz": {"HSE06": 0.64, "DD-PBE0": 0.64, "r²SCAN": 0.64, "PBEsol": 0.6}, "η_in_HSE06": 0.61}, {"nucleus": "¹³⁹La", "count": 3, "place_Å": "0.00 -4.47 0.01", "from_the_nearest_atom_with_the_most_spin_Å": 3.87, "neighbours": "7 O at 2.37 to 2.79 Å", "spin_on_each_atom": {"HSE06": 0.041, "DD-PBE0": 0.041, "r²SCAN": 0.043, "PBEsol": 0.043}, "spin_in_its_sphere_in_HSE06": {"p": 0.002, "d": 0.017, "f": 0.004}, "isotropic_a_MHz": {"HSE06": -0.03, "DD-PBE0": -0.1, "r²SCAN": 0.15, "PBEsol": 1.68}, "axial_b_MHz": {"HSE06": 1.49, "DD-PBE0": 1.55, "r²SCAN": 1.53, "PBEsol": 1.58}, "principal_values_in_HSE06_MHz": [2.95, -1.85, -1.18], "axis_of_b_in_HSE06": "0.00 0.96 -0.29"}], "agreement_between_methods": {"about": "Each is against HSE06. The overlap is 1 − Σ|s − s′|/Σ(|s| + |s′|) over all atoms, and is 1 where their spins are the same. The counts and the mean are over the shells above that have a principal value of 5 MHz or more in HSE06, and the mean is of the changes' sizes, in the principal value whose axis lies nearest to that of HSE06's largest. DD-PBE0 has nearly HSE06's share of exact exchange in this host, so their agreement is little test.", "DD-PBE0": {"overlap_of_the_atoms'_spins": 1.0, "shells_with_the_same_sign_of_a": "3 of 3", "same_strongest_shell": true, "mean_change_in_the_largest_principal_value_percent": 2}, "r²SCAN": {"overlap_of_the_atoms'_spins": 0.98, "shells_with_the_same_sign_of_a": "3 of 3", "same_strongest_shell": true, "mean_change_in_the_largest_principal_value_percent": 14}, "PBEsol": {"overlap_of_the_atoms'_spins": 0.92, "shells_with_the_same_sign_of_a": "3 of 3", "same_strongest_shell": false, "mean_change_in_the_largest_principal_value_percent": 35}}, "host_crystal": {"space_group": "P-3m1", "primitive_cell_Å": ["3.9352 0.0000 0.0000", "-1.9676 3.4080 0.0000", "0.0000 0.0000 6.1270"], "supercell_matrix": [[2, 4, 0], [2, -2, 0], [-1, -2, -2]], "nearest_image_Å": 13.6}, "run_times": ["a rough start in PBEsol or PBEsol+U, an HSE06 relaxation, and the couplings in HSE06 and then in the three other methods, in VASP (120 atoms): 11,419 s on 16 vCPUs (AMD EPYC).", "a rough start in PBEsol or PBEsol+U and an HSE06 relaxation of the other state, in VASP (120 atoms): 30,988 s on 16 vCPUs (AMD EPYC)."]}